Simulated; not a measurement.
{"formula": "ZrMn2BC", "space_group": "Cmcm", "property": "plasma frequency and Fermi velocity", "method": {"name": "r²SCAN", "program": "The DFT code and BoltzTraP2 26.3.1", "known_error": "In our tests on 28 metals, its plasma frequencies missed the measured ones by 13% in the median and were mostly too high, most of all in the magnets Fe and FeSn, at 1.7 and 2.6 times the measured."}, "notes": ["BoltzTraP2 interpolated the bands from 333 irreducible k-points. The sums over the Fermi surface are at 300 K, without spin–orbit coupling. The plasma frequency is Drude's, unscreened. All electrons are taken to have one mean free path λ, which isn't calculated. Correlations that make electrons heavier are left out.", "These are the figures of the magnetic order that is given, and can change much with that order.", "The remaining notes are on the crystal's structure and ground state.", "r²SCAN can give a metal moments that are too large, or that the real one lacks, and can choose the wrong order."], "structure": {"cell": {"a": 3.312, "b": 10.147, "c": 6.618}, "sites": [["Zr", "4c", 0, 0.4555, 0.25], ["Mn", "8f", 0, 0.1778, 0.0643], ["B", "4c", 0, 0.7411, 0.25], ["C", "4a", 0, 0, 0]], "relaxed_in": "r²SCAN", "starting_structure": "a calculated one from the Alexandria database"}, "values": {"plasma_frequency_eV": 2.43, "rms_fermi_velocity_1e5_m_per_s": 2.41, "resistivity_times_mean_free_path_1e-16_ohm_m2": 21.6, "lowest_plasma_frequency_eV": 1.44, "highest_plasma_frequency_eV": 2.91, "resistivity_times_mean_free_path_along_best_axis_1e-16_ohm_m2": 16.3, "resistivity_times_mean_free_path_along_worst_axis_1e-16_ohm_m2": 52.5}, "ground_state": {"method": "r²SCAN", "program": "dft", "energy_above_hull_meV_per_atom": 122, "magnetic_order": "antiferromagnetic"}, "notes_on_the_results": {"notes": ["The plasma frequency is 2.91 eV along a, 2.67 along c and 1.44 along b, with a root mean square of 2.43. On their own k-mesh, these sums have 0.43 states per eV and atom at the Fermi level.", "The resistivity times λ is 16.3 × 10⁻¹⁶ Ω m² along a, 17.1 along c and 52.5 along b, with a harmonic mean of 21.6."]}, "run_times": {"this_property": ["r²SCAN single point with band energies, 3 runs (10 atoms, 750 k-points, spin-polarised): from 19 s (bands at 333 k-points) to 39 s (bands at 144 k-points) on 16 vCPUs, summing to 81 s.", "BoltzTraP2, band interpolation and Boltzmann transport, 2 runs (10 atoms, 10 bands): 7 s (333 irreducible k-points) and 8 s (144 irreducible k-points) on 4 vCPUs (Intel Xeon).", "Together these used 23 vCPU-minutes."]}}